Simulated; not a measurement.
{"formula": "Ag2ZnSiTe4", "space_group": "I-4", "property": "Pockels effect", "method": {"name": "r²SCAN perturbation theory for χ⁽²⁾, the Raman tensors and the Born charges, and r²SCAN+rVV10 finite displacements for the vibrations at Γ, in a clamped cell at 0 K and at low optical frequency", "program": "The DFT code, with our own scripts for combining those by Veithen, Gonze and Ghosez's formula", "known_error": "In our tests on three crystals whose gaps in r²SCAN are under 1.5 eV, CdSe's r was 0.9 times the measured one, GaAs's 1.4 times, and CuCl's had the wrong sign."}, "notes": ["r is in Voigt's notation, with x, y and z along a, b and c. Symmetry gives the entries that aren't listed, and all change sign in the inverted crystal.", "Each largest value is over all polarisations of the light and directions of the field. The field's sense, which isn't given, is the one that makes r positive, and its parts' signs follow that.", "A field E changes the refractive index n by −n³rE/2.", "The values leave out spin–orbit coupling.", "The remaining notes are on the crystal's structure and ground state.", "r²SCAN+rVV10 puts Cu's and Ag's filled d levels too high, so such a compound's gap is typically 0.6 to 1.1 eV too narrow, and can close.", "With spin–orbit coupling a gap in r²SCAN+rVV10 is usually too narrow, so it needn't be nearer the real one than the gap without."], "caution": "Some of these results are doubtful; see the notes after them.", "values": {"largest_r_pm_per_V": 6.37, "largest_n3r_pm_per_V": 180, "largest_n3r_over_the_permittivity_along_the_field_pm_per_V": 16.1, "of_the_largest_r": {"light_polarised": "at θ = 53° from z and φ = −44° from x", "field": "at θ = 58° from z and φ = −40° from x", "electrons_part_pm_per_V": 6.05, "ions_part_pm_per_V": 0.33, "clamped_permittivity_along_the_field": 11.1, "vibrations_that_give_most": [{"frequency_cm-1": 180, "part_pm_per_V": 0.28, "kinetic_energy": "60% on Zn and 39% on Te"}, {"frequency_cm-1": 71, "part_pm_per_V": -0.2, "kinetic_energy": "53% on Te, 24% on Ag and 18% on Zn"}, {"frequency_cm-1": 133, "part_pm_per_V": 0.19, "kinetic_energy": "72% on Te and 26% on Ag"}]}, "r_pm_per_V": {"r41": -5.58, "r63": -5.31, "r51": 0.64, "r13": 0.24}, "electrons_parts_pm_per_V": {"r41": -5.24, "r63": -5.21, "r51": 0.39, "r13": 0.38}, "ions_parts_pm_per_V": {"r41": -0.34, "r63": -0.1, "r51": 0.25, "r13": -0.14}, "refractive_indices_for_light_polarised": {"across c": 3.047, "along c": 3.039}}, "structure": {"cell": {"a": 6.303, "c": 11.82}, "sites": [["Ag", "2a", 0, 0, 0], ["Ag", "2c", 0, 0.5, 0.25], ["Zn", "2b", 0, 0, 0.5], ["Si", "2d", 0, 0.5, 0.75], ["Te", "8g", 0.2242, 0.2593, 0.627]], "relaxed_in": "r²SCAN+rVV10", "starting_structure": "a calculated one, made by putting other elements into a structure from the Materials Project or the Crystallography Open Database and relaxing it with the learned potential PET-OMat"}, "ground_state": {"method": "r²SCAN+rVV10", "program": "dft", "energy_above_hull_meV_per_atom": 1, "magnetic_order": "none"}, "notes_on_the_results": {"notes": ["The electrons' response keeps r²SCAN's own gap, which is about 1.1 eV on its k-mesh, though a mesh can miss the band edges. The cell is clamped, as above its acoustic resonances, so the part that a piezoelectric strain adds is left out.", "The product n³r is largest for about the same light and field as r.", "The ratio of n³r to the clamped permittivity along the field is largest for about the same light and field as r.", "The k-points, the basis and the real-space grids leave an error of up to about 8% of the largest entry of χ⁽²⁾ or of the Raman tensors. That is the program's own bound, whose part from the k-points was 2 to 25 times the true error in our tests."]}, "run_times": {"this_property": ["r²SCAN DFPT Raman tensors and χ⁽²⁾ with their ground state (8 atoms, 4×4×4 k-mesh, 640-point k-mesh for the field's response in a reduced basis): 48 min on 16 vCPUs (AMD EPYC).", "r²SCAN+rVV10 finite-difference Γ-point phonons with their ground state (8 atoms, 5×5×5 k-mesh): 7.2 min on 16 vCPUs (AMD EPYC).", "r²SCAN DFPT permittivity and Born charges with their ground state (8 atoms, 5×5×5 k-mesh, 6×6×6 k-mesh for the field's response in a reduced basis): 3.4 min on 16 vCPUs (Intel Xeon).", "Together these used 16 vCPU-hours."]}}